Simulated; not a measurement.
{"formula": "Sr4InP", "space_group": "P4/mmm", "property": "orbital make-up of the electronic states", "method": {"name": "r²SCAN, with Löwdin's projections of the states", "program": "our DFT code", "known_error": "In our tests on 61 crystals, our DFT code and VASP agreed within 0.05 eV on a centre and 1 point on a share nine times in ten, but another choice of orbitals often changes a share by 10 to 60% of itself, and typically moves a centre by 0.1 eV, or by 0.3 for an early metal's d and 0.7 for a metal's p."}, "notes": ["Our DFT code projects the states on free atoms' orbitals, made orthogonal by Löwdin's method, and our own script averages over energy, so counts and shares are approximate.", "A shell's centre is the mean energy of the middle 80% of its filled states, over all its element's atoms, and its marks are the means around their 10% and 90% points. Its count includes its share of the bonds, so a formally empty shell has one too.", "Energies are from the Fermi level, and states are counted down to −17 eV. A shell may have gaps between its marks, so its centre is a mean and needn't be a level. Weight in a distant band can pull a mark far out, and the centre too.", "Densities of states are of both spins, and are converged to about 5%, except beside narrow peaks and in dips. Those at the Fermi level are averaged over about 0.1 eV, so beside a steep edge they take in its tail.", "The rest of the states lies in shells that aren't named, such as most elements' outer s, or in no orbital, as between the atoms. Most metals' empty p shells aren't projected on, so their neighbours' counts and shares take in part of that weight.", "The empty d shell of Sr is projected on for the shares, and not for the counts.", "The d shell of Sr is wide enough to take in part of the neighbours' states, so its weight at the Fermi level can be too high.", "These states are calculated without spin–orbit coupling, which would split In 5p."], "caution": "The crystal's structure or ground state is in some doubt; see the notes after the results.", "structure": {"cell": {"a": 5.483, "c": 7.632}, "sites": [["Sr", "4i", 0, 0.5, 0.2594], ["In", "1a", 0, 0, 0], ["P", "1d", 0.5, 0.5, 0.5]], "relaxed_in": "r²SCAN", "starting_structure": "a calculated one from the Open Quantum Materials Database"}, "values": {"filled_shells": {"In 5s": {"electrons_per_atom": 1.6, "centre_eV": -5.08, "lower_mark_eV": -5.4, "upper_mark_eV": -3.9}, "In 5p": {"electrons_per_atom": 3.9, "centre_eV": -0.7, "lower_mark_eV": -1.5, "upper_mark_eV": -0.2}, "P 3p": {"electrons_per_atom": 4.9, "centre_eV": -2.44, "lower_mark_eV": -2.8, "upper_mark_eV": -1.4}}, "states_at_the_fermi_level_per_eV_per_atom": 0.45, "mean_states_per_eV_per_atom_in_ranges_from_the_fermi_level": {"−1.5 to 0 eV": 0.65, "−0.3 to 0 eV": 0.63, "0 to 0.3 eV": 0.32, "0 to 1.5 eV": 0.51}, "shares_at_the_fermi_level_percent": {"Sr 4d": 52, "In 5p": 40, "P 3p": 2, "In 5s": 1, "the rest": 6}, "states_at_the_fermi_level_per_eV_per_atom_of_its_element": {"Sr 4d": 0.35, "In 5s": 0.023, "In 5p": 1.06, "P 3p": 0.051}}, "ground_state": {"method": "r²SCAN", "program": "our DFT code", "energy_above_hull_meV_per_atom": 76, "magnetic_order": "ferrimagnetic"}, "notes_on_the_results": {"notes": ["Within 1.5 eV of the Fermi level the density of states, per eV and atom and averaged over about 0.1 eV, is highest (0.98) at −0.75 eV. It stays above half of that from −1.23 to −0.03 eV. Within 1.5 eV of the Fermi level it is lowest (0.16) at the lower end of that range.", "The remaining notes are on the crystal's structure and ground state.", "DFT often gives a metal weak moments that the real one lacks, so this one's may not be real."]}, "run_times": {"this_property": ["Our DFT code, r²SCAN single point with density of states, 4 runs (6 atoms, 245 k-points, 1,296-point k-mesh for the density of states, spin-polarised): 32 to 47 s each on 16 vCPUs (Intel Xeon), summing to 2.7 min.", "Of these, the runs added for the analysis of the shells (methods run: r²SCAN) used 21 vCPU-minutes.", "Of these, the runs added for the analysis of the Fermi level (methods run: r²SCAN) used 22 vCPU-minutes.", "A calculation may also rest on runs that weren't added for it."]}}